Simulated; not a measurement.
{"formula": "W2Ir3B5", "space_group": "Imm2", "property": "plasma frequency and Fermi velocity", "method": {"name": "r²SCAN", "program": "The DFT code and BoltzTraP2 26.3.1", "known_error": "In our tests on 28 metals, its plasma frequencies missed the measured ones by 13% in the median and were mostly too high, most of all in the magnets Fe and FeSn, at 1.7 and 2.6 times the measured."}, "notes": ["BoltzTraP2 interpolated the bands from 363 irreducible k-points. The sums over the Fermi surface are at 300 K, without spin–orbit coupling. The plasma frequency is Drude's, unscreened. All electrons are taken to have one mean free path λ, which isn't calculated. Correlations that make electrons heavier are left out."], "values": {"plasma_frequency_eV": 4.13, "rms_fermi_velocity_1e5_m_per_s": 5.14, "resistivity_times_mean_free_path_1e-16_ohm_m2": 15.8, "lowest_plasma_frequency_eV": 3.42, "highest_plasma_frequency_eV": 4.58, "resistivity_times_mean_free_path_along_best_axis_1e-16_ohm_m2": 13.8, "resistivity_times_mean_free_path_along_worst_axis_1e-16_ohm_m2": 20.2}, "structure": {"cell": {"a": 2.881, "b": 15.703, "c": 4.701}, "sites": [["W", "4d", 0, 0.3485, 0], ["Ir", "2a", 0, 0, 0.4978], ["Ir", "4d", 0, 0.0947, 0], ["B", "2b", 0, 0.5, 0.6553], ["B", "4d", 0, 0.2208, 0.8002], ["B", "4d", 0, 0.2215, 0.2001]], "relaxed_in": "r²SCAN", "starting_structure": "a calculated one from the Materials Project"}, "ground_state": {"method": "r²SCAN", "program": "dft", "energy_above_hull_meV_per_atom": 0, "magnetic_order": "none"}, "notes_on_the_results": {"notes": ["The plasma frequency is 4.58 eV along c, 4.29 along a and 3.42 along b, with a root mean square of 4.13. On their own k-mesh, these sums have 0.26 states per eV and atom at the Fermi level.", "The resistivity times λ is 13.8 × 10⁻¹⁶ Ω m² along c, 14.8 along a and 20.2 along b, with a harmonic mean of 15.8."]}, "run_times": {"this_property": ["r²SCAN single point with band energies, 3 runs (10 atoms, 405 k-points): from 14 s (bands at 142 k-points) to 16 s (bands at 363 k-points) on 16 vCPUs (AMD EPYC), summing to 45 s.", "BoltzTraP2, band interpolation and Boltzmann transport, 2 runs (10 atoms, 4 bands): 4 s (363 irreducible k-points) and 5 s (142 irreducible k-points) on 4 vCPUs (AMD EPYC).", "Together these used 13 vCPU-minutes."]}}